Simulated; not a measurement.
{"formula": "Ba6Mg5In", "space_group": "Immm", "property": "Bader charges", "method": {"name": "r²SCAN, with Bader's analysis of the density", "program": "our DFT code", "known_error": "In our tests on over 100 crystals, our DFT code's and VASP's mean charges of an element differed by 0.01 e in the median, and by about 0.3 e at most, in perchlorates, where our DFT code's match a calculation with all the electrons."}, "notes": ["Sites are numbered by element in the order of the structure's list, and are given only where an element's atoms differ by 0.05 e or more.", "A Bader charge is not an oxidation state: in a salt it's usually smaller, and in an alloy it also counts how the atoms share the space.", "Our own script averages the atoms' charges, and gives any maximum of the density on a bond between two like atoms of a non-metal or metalloid to those atoms.", "Electrons between the atoms, as in an electride, count as an atom's unless the density has a maximum there."], "values": {"mean_charges_e": {"Ba": 0.94, "Mg": -0.82, "In": -1.56}, "charges_of_unlike_sites_e": {"Mg1": -0.79, "Mg2": -0.86, "Mg3": -0.8}, "mean_basin_volumes_Å3": {"Ba": 35.6, "Mg": 45.6, "In": 53.3}}, "structure": {"cell": {"a": 6.152, "b": 8.705, "c": 18.477}, "sites": [["Ba", "4g", 0, 0.2591, 0], ["Ba", "8l", 0, 0.2449, 0.3368], ["Mg", "2b", 0, 0.5, 0.5], ["Mg", "4i", 0, 0, 0.1664], ["Mg", "4j", 0.5, 0, 0.3278], ["In", "2c", 0.5, 0.5, 0]], "relaxed_in": "r²SCAN", "starting_structure": "a calculated one from the Alexandria database"}, "ground_state": {"method": "r²SCAN", "program": "our DFT code", "energy_above_hull_meV_per_atom": 40, "magnetic_order": "none"}, "run_times": {"this_property": ["Our DFT code, r²SCAN single point with Bader charges (12 atoms, 200 k-points): 13 s on 16 vCPUs (AMD EPYC)."]}}